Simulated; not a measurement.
{"title": "HF splitting its H–F bond, from starts over Sn and O, on bare rutile SnO₂(110)", "sort": "an etchant's dissociation", "process": "chemical etching, by neutral molecules or atoms in a vacuum, with no ions, light or solvent", "equation": "the surface + HF(g) → F (on 1 Sn) + H (on 1 O)", "notation": "A star marks an atom that is bound to the rest of the solid, a dot a dangling bond, and (g) one molecule or atom in the gas.", "surface": "bare rutile SnO₂(110).", "molecules": ["HF, hydrogen fluoride"], "series": [{"series": "A molecule parts over two of the surface's atoms (the proton's relay: none; the surface: bare rutile SnO₂(110); the atoms to which its halves are drawn: Sn and O)", "what_changes": "the etchant", "here": "HF"}, {"series": "A molecule parts over two of the surface's atoms (the etchant: HF; the proton's relay: none; the atoms to which its halves are drawn: a cation and O)", "what_changes": "the surface and its site", "here": "bare rutile SnO₂(110); Sn and O"}, {"series": "A molecule parts over two of the surface's atoms (the etchant: HF; the proton's relay: none; the surface: bare rutile SnO₂(110); the atoms to which its halves are drawn: Sn and O; the earlier steps' gas: HF)", "what_changes": "the number of earlier steps on that atom", "here": "0"}], "method": {"slab": "The slab was cut from the bulk crystal, with 4 trilayers, of which the lowest 2 are held. Its back is bare and relaxed. For this record DFT relaxed all but the 72 held atoms of the slab's 144 (Sn₄₈O₉₆), in a periodic cell of 11.71 by 11.71 Å at 70° (1.29 nm²) that is 27.5 Å high.", "dft": "Plane-wave PAW DFT, with a cutoff of 570 eV (around which the plane waves fade out), the Γ point alone, Gaussian smearing of 0.01 eV and a dipole correction. Each gas is one molecule in a box, at the same cutoff. Structures were converged on r²SCAN+rVV10's own forces, to 0.03 eV/Å unless a doubt says otherwise, by our optimiser, in which a learned potential only chooses the next point. Each energy is then a single point with a search for lower electronic states, magnetic ones included. The values in HSE06-D3(BJ), rev-vdW-DF2, RPBE and ωB97M-V are such single points on r²SCAN+rVV10's structures, and not those methods' own minima or saddles. RPBE has no dispersion term, so can put a state that dispersion binds, as it does a large adsorbed molecule, far too high.", "search": "Paths were searched with the potential PET-MAD (PET-MAD-S 1.6, learned from r²SCAN without spin), with D3(BJ) added. From 2 choices of reacting atoms it relaxed 80 poses with the bonds half made, tried to climb from 1 of them to saddles, and drove the bonds from 10 other starts, and found 10 paths, repeats included. One of the lowest paths was then tried in DFT. A lower path, or another reaction altogether, may exist. Any barrier between the gas and the path's start wasn't searched for in DFT. Beside those counts, a second search from 21 new starts, with another learned potential, offered DFT no further path.", "zero_point_terms": "They are harmonic, from the vibrations of 11 atoms at and around the reacting bonds, with all the others held."}, "known_errors": ["This sort of step hasn't been checked against measurements. Where 17 saddles from the same search were set against experiments, mostly for small molecules on silicon and metals, r²SCAN+rVV10's energy from the gas was off by 0.38 eV on average (70% of their mean size), and too low in 16.", "In a random 44 steps with a whole barrier, a harder search from another seed moved that by a mean 0.04 eV (3%), and lowered no highest saddle by over 0.05 eV, but in two it found only a barrier 0.3 or 0.5 eV (5 or 48%) higher. Of eight with a partial or stray path, it lowered one by 1.05 eV (75% of those barriers' mean). Of 11 with no barrier, it gave a saddle in one. ", "Energies are electronic ones, extrapolated to no smearing, with no zero-point, thermal or entropy terms and no spin–orbit coupling. They hold for this slab and coverage, and the slab's size wasn't varied for this case."], "doubts": ["Binding on this face changes with the number of layers. On the bare slab, split water is bound about 0.1 eV (6%) more weakly than with five or six."], "reacting_bonds": {"mechanism_searched": "The molecule's F is drawn towards Sn, but may end elsewhere. Its H is drawn towards O, but may end elsewhere.", "site_and_mechanism": "over two atoms that aren't bonded", "bonds_to_break": ["F145–H146"], "pairs_that_the_search_drew_together": ["Sn115–F145", "O142–H146"]}, "outcome": "No barrier was found along this path. DFT followed it downhill to the reacted state. It starts 0.34 eV below the reactants apart, with the gas's nearest atom 2.3 Å from one of the surface's.", "values": [{"quantity": "barrier from the path's start to its end", "definition": "No saddle was found, in r²SCAN+rVV10. The other methods didn't test that.", "eV": {"r²SCAN+rVV10": 0.0}}, {"quantity": "reaction energy", "definition": "The energy of the path's end less that of the reactants apart. It's negative where the step releases energy. The product is the minimum in which this path ends, and may not be the lowest.", "eV": {"r²SCAN+rVV10": -2.3, "HSE06-D3(BJ)": -2.17, "rev-vdW-DF2": -1.93, "RPBE": -1.49, "ωB97M-V": -2.31}, "agreement": "The slab's 4 methods with dispersion agree on the sign, and span 0.38 eV, or 17% of r²SCAN+rVV10's value. RPBE, without dispersion, has the same sign as r²SCAN+rVV10.", "zero_point_term_to_add_eV": {"r²SCAN+rVV10": 0.12}}], "notes": ["A separate search over sites and conformers found no product of this equation alone that lies more than 0.05 eV below this path's."], "states": {"about": "All of these are r²SCAN+rVV10's, unless a key names another method. An atom's number is its place in the cell, and a bonded neighbour is any atom within about 1.3 times the sum of the covalent radii, which at a saddle can be a mere contact. Energies count from the surface before the step, with any arriving gas far away. Stiff vibrations are the harmonic ones above 1300 cm⁻¹, of the atoms around the reacting bonds alone. A slab's gap and edges are those of the whole thin slab at its k-points, surface states and underside included, so they aren't the material's own. Where a molecule has no bound empty level, its LUMO is a state of its box. The dipole is the whole cell's, and is positive where its positive end is on top.", "in_order": [{"state": "the surface before the step", "is": "a minimum", "bonded_neighbours_Å": {"Sn115": "O103 1.98, O133 2.05, O138 2.05, O127 2.05, O132 2.05", "O142": "Sn124 1.98, Sn123 1.98"}, "bader_charges_e": {"Sn115": 2.53, "O142": -1.22}, "gap_eV": {"r²SCAN+rVV10": 1.44, "HSE06-D3(BJ)": 2.43}, "band_edges_from_the_vacuum_eV": {"r²SCAN+rVV10": {"highest_filled": -7.84, "lowest_empty": -6.4}, "HSE06-D3(BJ)": {"highest_filled": -8.65, "lowest_empty": -6.22}}, "dipole_e_Å": -0.02}, {"state": "the arriving gas", "is": "a molecule of HF", "lengths_Å": {"F145–H146": 0.92}, "stiff_vibrations_per_cm": [4095], "bonded_neighbours_Å": {"F145": "H146 0.92", "H146": "F145 0.92"}, "bader_charges_e": {"F145": -0.72, "H146": 0.72}, "homo_lumo_gap_eV": {"r²SCAN+rVV10": 9.73, "HSE06-D3(BJ)": 10.74}}, {"state": "the path's start", "is": "no minimum, but the point from which DFT's free relaxation began, as the potential's search placed it", "energy_eV": -0.34, "lengths_Å": {"F145–H146": 0.93, "Sn115–F145": 4.23, "O142–H146": 2.33}}, {"state": "the path's end", "is": "a minimum", "energy_eV": -2.3, "lengths_Å": {"F145–H146": 1.94, "Sn115–F145": 1.96, "O142–H146": 0.98}, "stiff_vibrations_per_cm": [3536], "bonded_neighbours_Å": {"Sn115": "F145 1.96, O133 2.07, O138 2.07, O103 2.08, O127 2.09, O132 2.09", "O142": "H146 0.98, Sn123 2.11, Sn124 2.11", "F145": "Sn115 1.96", "H146": "O142 0.98"}, "bader_charges_e": {"Sn115": 2.64, "O142": -1.26, "F145": -0.75, "H146": 0.64, "sum over the atoms from the gas": -0.1}, "gap_eV": {"r²SCAN+rVV10": 1.48, "HSE06-D3(BJ)": 2.48}, "dipole_e_Å": -0.04}]}, "structures": {"about": "Positions in Å of the reacting groups and the atoms that hold them, with the vacuum along +z. The minima and saddles are r²SCAN+rVV10's. The slab is periodic in its plane, so two bonded atoms may be printed a cell apart.", "the path's start": "O103 9.79 2.74 15.34; Sn115 9.79 2.73 17.33; Sn123 6.56 4.56 17.73; Sn124 9.18 6.39 17.73; O127 10.39 4.67 17.60; O132 7.77 2.84 17.59; O133 11.82 2.63 17.60; O138 9.20 0.79 17.60; O142 7.90 5.44 18.92; F145 9.08 3.83 21.35; H146 8.55 4.48 20.95", "the path's end": "O103 9.79 2.74 15.41; Sn115 9.76 2.78 17.49; Sn123 6.49 4.54 17.59; Sn124 9.23 6.45 17.59; O127 10.39 4.77 17.38; O132 7.68 2.87 17.38; O133 11.83 2.68 17.59; O138 9.14 0.81 17.59; O142 7.93 5.40 18.89; F145 9.51 3.14 19.39; H146 8.40 4.73 19.41"}, "run_times": ["search for the step's paths with the learned potential PET-MAD and D3(BJ) (146 atoms): 640 s on 16 vCPUs (AMD EPYC).", "starts for a second search with the learned potential PET-MAD and D3(BJ) (146 atoms): 237 s on 8 vCPUs (Intel Xeon).", "searches for saddles and their ends with a learned potential, and not DFT (146 atoms): 14 s on one shared H100.", "r²SCAN+rVV10 relaxation, with the learned potential PET-MAD choosing the steps, 2 runs (144 to 146 atoms): 55 to 154 s each on 16 vCPUs (AMD EPYC, Intel Xeon).", "r²SCAN+rVV10 single point, with a search for lower electronic states, 4 runs (144 to 146 atoms): 137 to 254 s each on 16 vCPUs (AMD EPYC, AMD EPYC 9755, Intel Xeon).", "r²SCAN+rVV10 relaxation of a molecule in the DFT code, with the learned potential PET-MAD choosing the steps (2 atoms): 11 s on 8 vCPUs (AMD EPYC).", "r²SCAN+rVV10 single point of a molecule in the DFT code, with a search for lower electronic states (2 atoms): 17 s on 8 vCPUs (AMD EPYC).", "r²SCAN+rVV10 search for saddles and their ends in the DFT code, with the learned potential PET-MAD choosing the steps (146 atoms): 203 s on 16 vCPUs (AMD EPYC).", "search for the lowest product with the learned potential PET-MAD and D3(BJ) (146 atoms): 426 s on 16 vCPUs (AMD EPYC).", "rev-vdW-DF2 single point of a molecule in the DFT code, with a search for lower electronic states (2 atoms): 9 s on 8 vCPUs (AMD EPYC).", "RPBE single point of a molecule in the DFT code, with a search for lower electronic states (2 atoms): 6 s on 8 vCPUs (AMD EPYC).", "HSE06-D3(BJ) single point of a molecule in the DFT code, with a search for lower electronic states (2 atoms): 12 s on 8 vCPUs (AMD EPYC).", "ωB97M-V single point of a molecule in the DFT code, with a search for lower electronic states (2 atoms): 30 s on 8 vCPUs (AMD EPYC).", "rev-vdW-DF2 single point, with a search for lower electronic states, 2 runs (144 to 146 atoms): 151 to 194 s each on 16 vCPUs (AMD EPYC 9755, Intel Xeon).", "RPBE single point, with a search for lower electronic states, 2 runs (144 to 146 atoms): 92 to 170 s each on 16 vCPUs (Intel Xeon).", "HSE06-D3(BJ) single point, with a search for lower electronic states, 2 runs (144 to 146 atoms): 395 s each on 16 vCPUs (AMD EPYC).", "ωB97M-V single point, with a search for lower electronic states, 2 runs (144 to 146 atoms): 932 to 5,899 s each on 16 vCPUs (AMD EPYC, Intel Xeon).", "r²SCAN+rVV10 force constants by finite differences in the DFT code, 2 runs (144 to 146 atoms): 871 to 1,817 s each on 16 vCPUs (Intel Xeon).", "r²SCAN+rVV10 force constants by finite differences in the DFT code (2 atoms): 25 s on 8 vCPUs (AMD EPYC)."]}